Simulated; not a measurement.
{"fragment": "SiH3Cl", "formula": "SiH3Cl", "covered_by": "Cl*, 10 in the cell, or 6.3 a nm²", "face": "PtSi(011)", "about": "Part of a network of reactions for the thermal atomic layer deposition of PtSi on itself. The slab was cut from the crystal at rev-vdW-DF2's lattice (a = 5.657, b = 3.626, c = 5.967 Å), and is 8.2 Å thick, with its lowest 50% of atoms held and Si outermost. In rev-vdW-DF2 it had the lowest surface energy of 37 endings of 9 low-index faces that aren't polar, each in its smallest cell, at chemical potentials midway between those of the film's equilibria with its two neighbouring solids. In rev-vdW-DF2's tests of this slab with Cl, CO and an adatom, a finer k-mesh than the energies' moved an energy of adsorption by up to 0.02 eV (1.4%), and more held layers by 0.11 eV (9.7%), where the percentages are of those energies' mean size.", "method": "Plane-wave PAW DFT in our DFT code. rev-vdW-DF2 made the structures and vibrations, from starts that learned potentials proposed, and r²SCAN+rVV10, optB88-vdW and RPBE are single points on those structures. optB88-vdW is close kin to rev-vdW-DF2, so their agreement shows little. RPBE has no dispersion, so it binds large fragments too weakly, to the slab and to each other. A star marks what is adsorbed. Energies are electronic, with no zero-point energy unless they say so. PET-MAD ran with D3 dispersion. The slab is Pt48Si48, with its lowest 48 atoms held, in a cell of 1.58 nm² by 27.5 Å, with a dipole correction. Its k-mesh is 2×2 shifted for structures and 2×2 shifted for energies, which are extrapolated from a Gaussian smearing of 0.2 eV. Each energy had a search for lower electronic states. rev-vdW-DF2's also tested for a magnet, and the other methods have spin only where it found one. In a bond or a structure the slab's atoms are marked (s) and the layer's (l), and z is from the slab's highest atom under the layer alone. Atoms count as bonded within 1.22 times the sum of their covalent radii plus 0.1 Å, and hollows of different stacking aren't told apart. Wavenumbers are with the slab held still, so by the reduced mass the stretch of a bond to one of its atoms is too low, by up to about half where that atom is much the lighter. The layer is held still too, so the stretch of a heavy atom's bond to one of its light atoms can be several times too low. The layer's copies are spectators, and whatever the equation names is added to them. Every structure has that same count, which stay whole on the slab but are arranged anew, and its energy is taken against the layer alone, as its own search arranged it, which needn't be the lowest way. What is added can squeeze the spectators into the rest of a small cell, which can cost more than on a wide face at this coverage. Only a metal atom that is added, bare or in a complex, may bond to spectators, and not if one of its ligands is their like. Any other bond to one counts as another species, and so as another step. Whether such a layer would form, or last at a process's temperature, isn't tested here.", "the_layer_alone_in_rev-vdW-DF2": {"copies_by_their_bonds": {"Cl to 1 Si": 8, "Cl to 1 Pt and 1 Si": 2}}, "known_errors": ["Against 9 binding energies of H, O and small molecules on Ru, Rh and Ir, derived from measurements, the mean absolute error was 0.33 eV (29% of the mean size) in rev-vdW-DF2, 0.49 (43%) in r²SCAN+rVV10, 0.33 (29%) in optB88-vdW and 0.29 (25%) in RPBE. In rev-vdW-DF2, all of them were too strong. RPBE's error is mostly that of NH₃ and two alkanes, which it binds too weakly or not at all. In rev-vdW-DF2, 7 differences between them of over 0.2 eV (0.61 on average) were 25% off, and 100% had the right sign. So rev-vdW-DF2 missed our pass mark (0.2 eV and 25%, with differences under 50% off and 85% right in sign). Trends between faces are barely tested. No measured case had a halogen, a precursor or a large ligand, or was on Mo or a compound.", "That check is of clean faces. Among spectators only two values were checked, water's binding among O on Ru and CO's barrier to burning among O on Rh (with 0.44 of a layer, against the measured 0.5), and the mean absolute error was 0.18 eV (20% of the mean size) in rev-vdW-DF2, 0.33 (37%) in r²SCAN+rVV10, 0.18 (21%) in optB88-vdW and 0.27 (30%) in RPBE. These are too few for a pass.", "A lower arrangement may exist. A fragment that is no step's reactant has seldom had such a start.", "Of 161 random states and tops on covered faces, a search twice as long from another seed found one lower by over 0.1 eV for 29 (18%), by 1.12 eV at most, and only a higher one for 25. It found one for 1 of the 2 that had none.", "In 14 random cases with no spin in the narrower cells, VASP's r²SCAN+rVV10 gave the saddles' heights over their two ends within 0.008 eV of this program's on average (1.0% of their mean size), and 0.04 eV at worst."], "search": "The learned potential PET-MAD relaxed 112 starts, and then 96 changes to the lowest. The starts brought the free molecule down onto the layer or into a hole in it, or took its poses from the clean face, so a lower form may lie behind a barrier. Some were set aside, as it bonded to a spectator (1 start); a spectator rose out of contact with the slab (1 start). Another learned potential relaxed the lowest again. DFT relaxed 5 of the proposed structures.", "reaction": "SiH3Cl(g) → SiH3Cl*", "its_energy_eV": {"covered": {"rev-vdW-DF2": -0.26, "r²SCAN+rVV10": -0.28, "optB88-vdW": -0.36, "RPBE": 0.27, "range": "0.63 eV, 215% of their mean size (0.10 eV without RPBE)", "signs": "differ, but only by RPBE's"}, "clean": {"rev-vdW-DF2": -0.32, "r²SCAN+rVV10": -0.35, "optB88-vdW": -0.4, "RPBE": 0.19}}, "rise_from_the_clean_face_eV": {"rev-vdW-DF2": 0.06, "r²SCAN+rVV10": 0.07, "optB88-vdW": 0.03, "RPBE": 0.08, "range": "0.05 eV, of values near zero (0.04 eV without RPBE)", "signs": "too near zero to tell"}, "in_rev-vdW-DF2": {"bonded": "it lies clear of the slab", "bonded_on_the_clean_face": "no bond to the slab", "bonds_to_the_slab_Å": "none, and the nearest contact is 3.29 Å", "own_bonds_Å": {"Si1–H2": 1.49, "Si1–H3": 1.49, "Si1–H4": 1.49, "Si1–Cl5": 2.08}, "bader_charge_e": -0.01, "bader_charges_e": {"Si1": 2.69, "H2": -0.64, "H3": -0.65, "H4": -0.64, "Cl5": -0.76}, "work_function_eV": {"the_layer_alone": 5.53, "with_it": 5.65}, "wavenumbers_cm-1": "30 36 41 84 96 259 512 640 660 904 916 924 2166 2185 2196", "to_the_nearest_spectators_Å": ["Si1–Cl(l) 3.49", "Si1–Cl(l) 3.53", "Si1–Cl(l) 3.68"], "structure_Å": "Si1 0.00 0.00 3.28; H2 -0.89 1.03 3.87; H3 -0.17 -0.08 1.81; H4 1.42 0.27 3.63; Cl5 -0.54 -1.83 4.09; Cl(l) 2.19 -2.18 1.65; Cl(l) 0.38 3.09 1.62; Cl(l) -3.10 1.01 1.57"}, "run_times": ["a search for a fragment's layers with the learned potential PET-MAD (120 atoms): 2,849 s on 16 vCPUs (AMD EPYC).", "anneals by molecular dynamics, and relaxations with a learned potential, and not DFT (106 atoms): 111 s on one shared H100.", "relaxations with a learned potential, and not DFT, 2 runs (106 to 111 atoms): 1 s each on one shared H100.", "rev-vdW-DF2 relaxation of a slab in our DFT code, 10 runs (106 to 111 atoms): 118 to 408 s each on 16 vCPUs (AMD EPYC, Intel Xeon).", "rev-vdW-DF2 single point on a slab in our DFT code, with a search for lower electronic states, 4 runs (106 to 111 atoms): 56 to 606 s each on 16 vCPUs (AMD EPYC, Intel Xeon).", "a search for a fragment's poses with the learned potential PET-MAD (101 atoms): 316 s on 16 vCPUs (Intel Xeon).", "a search for a fragment's poses among spectators with the learned potential PET-MAD (111 atoms): 547 s on 16 vCPUs (AMD EPYC).", "r²SCAN+rVV10 single point on a slab in our DFT code, with a search for lower electronic states, 2 runs (106 to 111 atoms): 249 to 271 s each on 16 vCPUs (AMD EPYC, Intel Xeon).", "optB88-vdW single point on a slab in our DFT code, with a search for lower electronic states, 2 runs (106 to 111 atoms): 53 to 74 s each on 16 vCPUs (AMD EPYC).", "RPBE single point on a slab in our DFT code, with a search for lower electronic states, 2 runs (106 to 111 atoms): 40 to 98 s each on 16 vCPUs (AMD EPYC, Intel Xeon).", "rev-vdW-DF2 force constants of an adsorbate by finite differences in our DFT code (111 atoms): 921 s on 16 vCPUs (Intel Xeon)."]}